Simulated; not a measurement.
{"formula": "Ba2PtAu2", "space_group": "C2/m", "property": "electric field gradients and quadrupole couplings", "method": {"name": "r²SCAN", "program": "dft", "known_error": "These runs use's own PAW data, which differ from the ground state's."}, "notes": ["The gradients are for atoms at rest. Vzz is the tensor's principal value of largest size. A coupling is the size of eQVzz/h, for the isotope's tabulated quadrupole moment Q (Stone, IAEA, INDC(NDS)-0833, 2021). A site's number counts its element's sites in the structure's order.", "Spin–orbit coupling is left out, which can move the gradients at and beside Pt and Au. In our tests it moved some heavy elements' by next to nothing, and Bi's in Bi₂Se₃ by over half.", "We haven't compared a gradient at Pt with measurement, so the known error doesn't cover it."], "caution": "Some of these results are doubtful; see the notes after them.", "structure": {"cell": {"a": 11.899, "b": 4.556, "c": 12.449, "beta": 117.62}, "sites": [["Ba", "4i", 0.0853, 0, 0.3872], ["Ba", "4i", 0.3041, 0, 0.8663], ["Pt", "4i", 0.426, 0, 0.1923], ["Au", "4i", 0.0398, 0, 0.9122], ["Au", "4i", 0.3665, 0, 0.3808]], "relaxed_in": "r²SCAN", "starting_structure": "a calculated one from the Alexandria database"}, "values": {"sites": {"Ba1": {"Vzz_1e21_V_per_m2": 3.91, "asymmetry": 0.55, "isotope": "137Ba", "quadrupole_coupling_size_MHz": 22.3, "highest_NQR_line_MHz": 11.7}, "Ba2": {"Vzz_1e21_V_per_m2": -6.47, "asymmetry": 0.81, "isotope": "137Ba", "quadrupole_coupling_size_MHz": 36.9, "highest_NQR_line_MHz": 20.4}, "Pt": {"Vzz_1e21_V_per_m2": 23.0, "asymmetry": 0.21}, "Au1": {"Vzz_1e21_V_per_m2": 34.9, "asymmetry": 0.01, "Vzz_axis": "at 88° to its shortest bond (to Pt)", "isotope": "197Au", "quadrupole_coupling_size_MHz": 462, "highest_NQR_line_MHz": 231}, "Au2": {"Vzz_1e21_V_per_m2": -26.7, "asymmetry": 0.43, "Vzz_axis": "towards a neighbouring Pt", "isotope": "197Au", "quadrupole_coupling_size_MHz": 353, "highest_NQR_line_MHz": 182}}}, "ground_state": {"method": "r²SCAN", "program": "dft", "energy_above_hull_meV_per_atom": 40, "magnetic_order": "none"}, "notes_on_the_results": {"notes": ["By Löwdin's projections in the DFT code, Au1's d orbitals hold 9.71 electrons, and dxy + dx²−y² − (dxz + dyz)/2 − dz² is −0.01, with z along the axis of Vzz; Au2's d orbitals hold 9.73 electrons, and dxy + dx²−y² − (dxz + dyz)/2 − dz² is +0.03, with z along the axis of Vzz. These counts move charge from anions to cations, so they compare only between sites with like neighbours, and to about 0.03 electron. A positive imbalance makes Vzz more positive, but uneven p orbitals, which aren't counted, often outweigh it.", "The gradient at Pt is what is left of large parts that cancel.", "The gradient at Au1 and Au2 is less sure than the known error says. Those of linear gold(I) were 11 to 38% too small, and those of square-planar gold(III) up to 1.9 mm/s off, most of all where the measured one is near zero.", "At Ba1, Ba2 and Pt, a coarser mesh of k-points may change the gradient by up to a quarter, or by 0.04 × 10²¹ V/m² where it is small.", "Where the asymmetry is near 1, Vzz's sign and axis say little."]}, "run_times": {"this_property": ["r²SCAN single point with electric field gradients (10 atoms, 1,512 k-points): 54 s on 16 vCPUs (Intel Xeon).", "r²SCAN single point with electric field gradients on a coarser k-mesh as a check (10 atoms, 675 k-points): 3.8 min on 4 vCPUs (Intel Xeon).", "r²SCAN single point (10 atoms, 384 k-points): 27 s on 16 vCPUs (AMD EPYC).", "Together these used 37 vCPU-minutes."]}}